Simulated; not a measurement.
{"title": "HCl breaking the Si–O back bond of (*O)₂SiF₂, on amorphous SiO₂ with 1.4 free OH per nm² (after 1 HF), at site 2", "sort": "cleavage of a back bond", "process": "chemical etching, by neutral molecules or atoms in a vacuum, with no ions, light or solvent", "equation": "(*O)₂SiF₂ + HCl(g) → (*O)SiClF₂ + *OH", "notation": "A star marks an atom that is bound to the rest of the solid, a dot a dangling bond, and (g) one molecule or atom in the gas.", "surface": "amorphous SiO₂ with 1.4 free OH per nm². On the reacting Si atom, F took the place of OH. The surface had already been through (*O)₃SiF + HF(g) → (*O)₂SiF₂ + *OH. Each earlier step gave the lowest such product that a search found, whatever its barrier. The values are those of this slab's site 2 alone, and a glass's other sites can differ widely, even with the same formula.", "molecules": ["HCl, hydrogen chloride"], "series": [{"series": "A molecule breaks one of a surface atom's bonds (the proton's relay: none; the surface: amorphous SiO₂ with 1.4 free OH per nm²; the site: 2; the bond: to *O (a back bond); the atom's end groups: F₂; the atom's bonds to the solid: 2; the earlier steps: 1 × HF)", "what_changes": "the etchant", "here": "HCl"}, {"series": "A molecule breaks one of a surface atom's bonds (the etchant: HCl; the proton's relay: none; the atom's end groups: F₂; the atom's bonds to the solid: 2; the earlier steps: 1 × HF; the kind of bond: one to the solid)", "what_changes": "the surface and its site, and where an atom has unlike bonds the one that breaks", "here": "amorphous SiO₂ with 1.4 free OH per nm²; site 2; (*O)₂SiF₂; bond to *O (a back bond)"}, {"series": "A molecule breaks one of a surface atom's bonds (the etchant: HCl; the proton's relay: none; the surface: amorphous SiO₂ with 1.4 free OH per nm²; the site: 2; the atom's end groups at first: F; the kind of bond: one to the solid; the earlier steps' gas: HF)", "what_changes": "the number of earlier steps on that atom", "here": "1, (*O)₂SiF₂, bond to *O (a back bond)"}], "method": {"slab": "The slab was cut from a glass that the learned potential PET-MAD-S 1.6 quenched from the melt, and that r²SCAN+rVV10 relaxed to zero stress. Its lower part is held, and the cut bonds there are capped with H or OH. That potential chose which silanols to condense, and annealed the top, and r²SCAN+rVV10 then chose among several forms. For this record DFT relaxed all but the 34 held atoms of the slab's 96 (Si₂₉H₈O₅₇F₂), in a periodic cell of 12.05 by 12.04 Å at 91° (1.45 nm²) that is 25 Å high. The cell's sides and the held atoms' places were set beforehand, with our DFT code, another plane-wave PAW code.", "dft": "Plane-wave PAW DFT in VASP 6.6.1, with a cutoff of 500 eV, the Γ point alone, Gaussian smearing of 0.01 eV and a dipole correction. Each gas is one molecule in a box, at the same cutoff. The PAW datasets are VASP's Cl_h, F_GW_new, H_GW, O_GW_new and Si, whose projectors are applied in real space on slabs. Structures were converged on r²SCAN+rVV10's own forces, to 0.03 eV/Å unless a doubt says otherwise, by our optimiser, in which a learned potential only chooses the next point. Each energy is then a single point from a fresh start, with its total moment held at a whole number. Where a closed shell on a slab had orbitals that polarise easily, or a narrow gap, a start with opposed moments was tried too, and a triplet if that won, if the gap was narrow or, in r²SCAN+rVV10, if one atom had filled and empty levels close together. A molecule with a small gap was tried at other total moments. Other methods began from r²SCAN+rVV10's moments, and on a slab kept an open shell's total. The lowest state is given, and that search can miss a lower one. The values in HSE06-D3(BJ), rev-vdW-DF2 and RPBE are such single points on r²SCAN+rVV10's structures, and not those methods' own minima or saddles. RPBE has no dispersion term, so can put a state that dispersion binds, as it does a large adsorbed molecule, far too high. Short launches in RPBE start each run, seed its spins, and print the charges of r²SCAN+rVV10's orbitals, which they then hold still. Their energies and forces, of which VASP can warn, aren't used. HSE06's exact exchange is on VASP's coarser grid (PRECFOCK = Fast), which by an estimate puts about 1% of such cases off by 0.02 to 0.05 eV, or over 10% of a small value.", "search": "Paths were searched with the potential PET-MAD (PET-MAD-S 1.6, learned from r²SCAN without spin), with D3(BJ) added. From 2 choices of reacting atoms it relaxed 163 poses with the bonds half made, tried to climb from 13 of them to saddles, and drove the bonds from 16 other starts, and found 19 paths, repeats included. 4 of the lowest paths were then tried in DFT. The record gives one that runs downhill from the gas if there is one, and otherwise the lowest, preferring those without side reactions. Each saddle has a negative curvature in DFT, and was followed down on both sides. A lower path, or another reaction altogether, may exist. Any barrier between the gas and the path's start wasn't searched for in DFT. Beside those counts, a second search from 34 new starts, with another learned potential, offered DFT two further paths. The path that is given came from it. The lowest product was also sought by a second search, from new starts. Adsorbed forms were then sought again, by 268 relaxations on PET-MAD, this time also keeping those in which a proton passes to a base. DFT relaxed 1 of the new forms, which gave the adsorbed complex. That further search for adsorbed forms also began on O atoms within 5.8 Å of the reacting atom, as it did in only a few like steps.", "clusters": "A value “on a cluster” is the slab's in HSE06-D3(BJ), plus the named method's less HSE06-D3(BJ)'s on H5ClF2O2Si2, which is cut from each structure around the reacting atoms, with H on its 4 cut bonds. A gas is its own cluster. Those runs are PySCF's, all-electron and scalar-relativistic (X2C), with density fitting and no counterpoise correction. The functionals are in x2c-TZVPPall with added diffuse functions, and the VV10 and rVV10 terms are evaluated on densities that were converged without them. CCSD(T) is on restricted Hartree–Fock orbitals in x2c-TZVPPall, with a frozen core, and without the empty natural orbitals that MP2 and HSE06 hardly fill. MP2 adds those orbitals and the step to x2c-QZVPPall with diffuse functions, without extrapolating. Whatever the cluster leaves out, such as most of a molecule's binding by dispersion, stays the hybrid's. As a test of the cut, the change from r²SCAN+rVV10 to HSE06-D3(BJ) in the barrier differs by 0.04 eV between cluster and slab, or 3% of that value. In six steps of deposition, ωB97M-V's values on a cluster lay a mean 0.07 eV (6%) from its values on the whole slab in our DFT code, mostly binding more, and 0.19 eV (25%) for one adsorption.", "zero_point_terms": "They are harmonic, from the vibrations of 8 atoms at and around the reacting bonds, with all the others held. DFT's are from central differences of 0.03 Å, which soften the turning of an X–H, so that a free H₂'s or HF's reads up to about 200i cm⁻¹. "}, "known_errors": ["Where 17 saddles from the same search were set against experiments, mostly for small molecules on silicon and metals, r²SCAN+rVV10's energy from the gas was off by 0.38 eV on average (70% of their mean size), and too low in 16. Against seven measured activation energies of eliminations from silanes, halodisilanes and germanes in the gas, r²SCAN+rVV10 with zero-point terms was off by 0.18 eV on average (8%), and missed our mark on the changes between like reactions (0.28 eV off, or about 100% of their mean size). On those molecules ωB97M-V (7%) and CCSD(T) (5%) met our marks. The highest step of one atom's removal didn't predict the measured activation energies of eight whole etches of Si and SiO₂, and missed our mark. Three of those, all by halogens or their atoms, had a stage for which no path to a stable product was found, and the other five were off by 0.8 eV on average (about 80%). These checks, and any counts of repeated searches, are from calculations in our DFT code, another code. The quickest 26 of 28 steps that were searched afresh in both codes had the same sort of outcome, though in one a search found only a part of the path. Their r²SCAN+rVV10 barriers and other energies differed by a mean 0.018 eV (under 2%), and by at most 0.05 eV but for two reaction energies (0.13 and 0.28 eV), whose searches probably found different products. The other 2 weren't compared.", "In a random 44 steps with a whole barrier, a harder search from another seed moved that by a mean 0.04 eV (3%), and lowered no highest saddle by over 0.05 eV, but in two it found only a barrier 0.3 or 0.5 eV (5 or 48%) higher. Of eight with a partial or stray path, it lowered one by 1.05 eV (75% of those barriers' mean). Of 11 with no barrier, it gave a saddle in one. ", "Energies are electronic ones, extrapolated to no smearing, with no zero-point, thermal or entropy terms and no spin–orbit coupling. They hold for this slab and coverage, and the slab's size wasn't varied for this case.", "A lower adsorbed form may still lie nearby. ", "A surface that earlier steps prepared may not be in its lowest form. "], "doubts": ["This is one patch of 1.5 nm² of one glass, whose sites differ from each other and from other patches'. It has strained small rings, and hollows about 5 Å deep. Its two silanols are a vicinal pair, with no hydrogen bond. One top Si is strongly flattened, and may be unusually reactive."], "reacting_bonds": {"mechanism_searched": "The reacting Si atom gains Cl, and the O atom from which it parts gains H.", "site_and_mechanism": "directly", "bonds_to_form": ["Si72–Cl97", "O70–H98"], "bonds_to_break": ["Cl97–H98", "Si72–O70"]}, "outcome": "One saddle was found on the path.", "values": [{"quantity": "barrier", "definition": "The energy of the saddle less that of the adsorbed complex. The path itself starts 0.25 eV above the latter, and no barrier between those two was calculated.", "eV": {"r²SCAN+rVV10": 1.25, "CCSD(T) on a cluster": 1.48, "HSE06-D3(BJ)": 1.28, "rev-vdW-DF2": 1.21, "RPBE": 1.31, "ωB97M-V on a cluster": 1.36}, "agreement": "The slab's 3 methods with dispersion span 0.07 eV, or 6% of r²SCAN+rVV10's value.", "zero_point_term_to_add_eV": {"r²SCAN+rVV10": -0.03}}, {"quantity": "saddle's energy from the gas", "definition": "The energy of the saddle less that of the reactants apart. It's negative where the saddle lies below the gas's level.", "eV": {"r²SCAN+rVV10": 0.82, "CCSD(T) on a cluster": 1.08, "HSE06-D3(BJ)": 0.85, "rev-vdW-DF2": 0.81, "RPBE": 1.39, "ωB97M-V on a cluster": 0.95}, "agreement": "The slab's 3 methods with dispersion agree on the sign, and span 0.04 eV, or 5% of r²SCAN+rVV10's value. RPBE, without dispersion, has the same sign as r²SCAN+rVV10.", "zero_point_term_to_add_eV": {"r²SCAN+rVV10": 0.03}}, {"quantity": "reverse barrier", "definition": "The energy of the saddle less that of the path's end.", "eV": {"r²SCAN+rVV10": 0.63, "CCSD(T) on a cluster": 0.81, "HSE06-D3(BJ)": 0.7, "rev-vdW-DF2": 0.61, "RPBE": 0.85, "ωB97M-V on a cluster": 0.76}, "agreement": "The slab's 3 methods with dispersion span 0.09 eV, or 14% of r²SCAN+rVV10's value.", "zero_point_term_to_add_eV": {"r²SCAN+rVV10": -0.08}}, {"quantity": "largest rise", "definition": "Each method's own largest rise from one state to a later one, between the reactants and the products, among the states that it calculated. In r²SCAN+rVV10 it's from the adsorbed complex to the saddle.", "eV": {"r²SCAN+rVV10": 1.25, "CCSD(T) on a cluster": 1.48, "HSE06-D3(BJ)": 1.28, "rev-vdW-DF2": 1.21, "RPBE": 1.39, "ωB97M-V on a cluster": 1.36}, "agreement": "The slab's 3 methods with dispersion span 0.07 eV, or 6% of r²SCAN+rVV10's value.", "zero_point_term_to_add_eV": {"r²SCAN+rVV10": -0.03}}, {"quantity": "adsorption energy", "definition": "The energy of the adsorbed complex less that of the reactants apart. It's negative where the gas binds, before it reacts. Only places near the reacting sites were searched.", "eV": {"r²SCAN+rVV10": -0.43, "CCSD(T) on a cluster": -0.4, "HSE06-D3(BJ)": -0.42, "rev-vdW-DF2": -0.41, "RPBE": 0.08, "ωB97M-V on a cluster": -0.41}, "agreement": "The slab's 3 methods with dispersion agree on the sign, and span 0.02 eV, or 5% of r²SCAN+rVV10's value. RPBE, without dispersion, has the opposite sign to r²SCAN+rVV10.", "zero_point_term_to_add_eV": {"r²SCAN+rVV10": 0.06}}, {"quantity": "reaction energy", "definition": "The energy of the path's end less that of the reactants apart. It's negative where the step releases energy. The product is the minimum in which this path ends, and may not be the lowest.", "eV": {"r²SCAN+rVV10": 0.19, "CCSD(T) on a cluster": 0.27, "HSE06-D3(BJ)": 0.15, "rev-vdW-DF2": 0.2, "RPBE": 0.55, "ωB97M-V on a cluster": 0.19}, "agreement": "The slab's 3 methods with dispersion agree on the sign, and span 0.05 eV, or 26% of r²SCAN+rVV10's value. RPBE, without dispersion, has the same sign as r²SCAN+rVV10.", "zero_point_term_to_add_eV": {"r²SCAN+rVV10": 0.11}}, {"quantity": "reaction energy to the lowest product found", "definition": "The same equation's energy, to the lowest product of a separate search over sites and conformers, which a learned potential proposed and DFT relaxed. No path to that product was calculated. This case's series take this value. Its route or site: directly. In it O60 is bonded to H98 and Si46; Si72 is bonded to F95, F94, O70 and Cl97; Cl97 is bonded to Si72; H98 is bonded to O60.", "eV": {"r²SCAN+rVV10": -0.02, "HSE06-D3(BJ)": -0.11, "rev-vdW-DF2": -0.09, "RPBE": -0.11}, "agreement": "The slab's 3 methods with dispersion agree on the sign, and span 0.09 eV."}], "rate_constants": {"about": "log₁₀ of rates in s⁻¹ over one saddle at one site, by harmonic transition-state theory. Each takes its method's energies, and r²SCAN+rVV10's quantum vibrations of the atoms that the zero-point terms cover, with those under 50 cm⁻¹ raised to that. The spread is that of the methods with dispersion. It isn't the whole error, since tunnelling, other paths, anharmonic motion and the other atoms' entropy are left out. None is given where a barrier is too low for the theory, or from a molecule that the method binds by under 3kT. They haven't been checked against measurements, and aren't rates of growth or etching.", "tables": [{"of": "From the gas over the saddle. It's for a free site and an ideal gas at 1 Torr, and holds while adsorbed molecules mostly desorb again. None is given where they would mostly fill the site.", "rates": [{"celsius": 25, "log10_per_second": {"r²SCAN+rVV10": -11.8, "CCSD(T) on a cluster": -16.3, "HSE06-D3(BJ)": -12.4, "rev-vdW-DF2": -11.6, "RPBE": -21.6, "ωB97M-V on a cluster": -14.0}, "spread_in_decades": 4.7}, {"celsius": 250, "log10_per_second": {"r²SCAN+rVV10": -5.8, "CCSD(T) on a cluster": -8.3, "HSE06-D3(BJ)": -6.1, "rev-vdW-DF2": -5.7, "RPBE": -11.3, "ωB97M-V on a cluster": -7.0}, "spread_in_decades": 2.6}, {"celsius": 600, "log10_per_second": {"r²SCAN+rVV10": -2.5, "CCSD(T) on a cluster": -4.0, "HSE06-D3(BJ)": -2.7, "rev-vdW-DF2": -2.4, "RPBE": -5.8, "ωB97M-V on a cluster": -3.2}, "spread_in_decades": 1.6}]}, {"of": "From the adsorbed complex over the saddle. The molecule can desorb instead, so this doesn't rank gases by how readily they react.", "rates": [{"celsius": 25, "log10_per_second": {"r²SCAN+rVV10": -8.7, "CCSD(T) on a cluster": -12.6, "HSE06-D3(BJ)": -9.0, "rev-vdW-DF2": -8.0, "RPBE": null, "ωB97M-V on a cluster": -10.5}, "spread_in_decades": 4.6}, {"celsius": 250, "log10_per_second": {"r²SCAN+rVV10": 0.2, "CCSD(T) on a cluster": -2.0, "HSE06-D3(BJ)": 0.0, "rev-vdW-DF2": 0.6, "RPBE": null, "ωB97M-V on a cluster": -0.8}, "spread_in_decades": 2.6}, {"celsius": 600, "log10_per_second": {"r²SCAN+rVV10": 4.9, "CCSD(T) on a cluster": 3.6, "HSE06-D3(BJ)": 4.8, "rev-vdW-DF2": 5.1, "RPBE": null, "ωB97M-V on a cluster": 4.3}, "spread_in_decades": 1.5}]}, {"of": "Backwards from the path's end over the saddle.", "rates": [{"celsius": 25, "log10_per_second": {"r²SCAN+rVV10": 2.9, "CCSD(T) on a cluster": -0.3, "HSE06-D3(BJ)": 1.7, "rev-vdW-DF2": 3.2, "RPBE": -0.8, "ωB97M-V on a cluster": 0.6}, "spread_in_decades": 3.5}, {"celsius": 250, "log10_per_second": {"r²SCAN+rVV10": 6.7, "CCSD(T) on a cluster": 4.9, "HSE06-D3(BJ)": 6.1, "rev-vdW-DF2": 6.9, "RPBE": 4.6, "ωB97M-V on a cluster": 5.4}, "spread_in_decades": 2.0}, {"celsius": 600, "log10_per_second": {"r²SCAN+rVV10": 8.8, "CCSD(T) on a cluster": 7.7, "HSE06-D3(BJ)": 8.4, "rev-vdW-DF2": 8.9, "RPBE": 7.5, "ωB97M-V on a cluster": 8.0}, "spread_in_decades": 1.2}]}]}, "states": {"about": "All of these are r²SCAN+rVV10's, unless a key names another method. An atom's number is its place in the cell, and a bonded neighbour is any atom within about 1.3 times the sum of the covalent radii, which at a saddle can be a mere contact. Energies count from the surface before the step, with any arriving gas far away. An imaginary wavenumber is from DFT's curvature along a direction that the optimiser's model gave, so its size is roughly a lower limit. Stiff vibrations are the harmonic ones above 1300 cm⁻¹, of the atoms around the reacting bonds alone. A slab's gap and edges are those of the whole thin slab at its k-points, surface states and underside included, so they aren't the material's own. Where a molecule has no bound empty level, its LUMO is a state of its box. The dipole is the whole cell's, and is positive where its positive end is on top. Bader's charges are from VASP's smooth valence density, in basins that critic2 found, and in tests lay up to 0.23 e from those of our DFT code (about 6% of Si's, and 10% of H's). ", "in_order": [{"state": "the surface before the step", "is": "a minimum", "lengths_Å": {"Si72–O70": 1.6}, "bonded_neighbours_Å": {"O70": "Si72 1.60, Si79 1.64", "Si72": "F94 1.58, F95 1.58, O60 1.59, O70 1.60"}, "bader_charges_e": {"O70": -1.61, "Si72": 3.27}, "gap_eV": {"r²SCAN+rVV10": 5.88, "HSE06-D3(BJ)": 7.01}, "band_edges_from_the_vacuum_eV": {"r²SCAN+rVV10": {"highest_filled": -8.13, "lowest_empty": -2.26}, "HSE06-D3(BJ)": {"highest_filled": -9.08, "lowest_empty": -2.07}}, "dipole_e_Å": -0.67, "angles_deg": {"Si72–O70–Si79": 126}}, {"state": "the arriving gas", "is": "a molecule of HCl", "lengths_Å": {"Cl97–H98": 1.28}, "stiff_vibrations_per_cm": [2979], "bonded_neighbours_Å": {"Cl97": "H98 1.28", "H98": "Cl97 1.28"}, "bader_charges_e": {"Cl97": -0.3, "H98": 0.3}, "homo_lumo_gap_eV": {"r²SCAN+rVV10": 7.79, "HSE06-D3(BJ)": 8.3}}, {"state": "the adsorbed complex", "is": "a minimum off the path, the lowest that was found with the gas whole, which may lie at another site", "energy_eV": -0.43, "lengths_Å": {"Cl97–H98": 1.31, "H98–O65": 1.76, "Cl97–H93": 2.3}, "stiff_vibrations_per_cm": [2506], "bonded_neighbours_Å": {"O65": "Si47 1.61, Si71 1.71", "H93": "O92 0.97", "Cl97": "H98 1.31", "H98": "Cl97 1.31"}, "bader_charges_e": {"O65": -1.6, "H93": 0.69, "Cl97": -0.4, "H98": 0.39, "sum over the atoms from the gas": -0.01}, "gap_eV": {"r²SCAN+rVV10": 5.93, "HSE06-D3(BJ)": 7.08}, "dipole_e_Å": -0.87}, {"state": "the path's start", "is": "a minimum", "energy_eV": -0.19, "lengths_Å": {"Si72–Cl97": 4.08, "O70–H98": 2.23, "Cl97–H98": 1.28, "Si72–O70": 1.62}}, {"state": "the saddle", "is": "a saddle", "energy_eV": 0.82, "lengths_Å": {"Si72–Cl97": 2.49, "O70–H98": 1.11, "Cl97–H98": 1.65, "Si72–O70": 1.72}, "angles_deg": {"H98–Cl97–Si72": 58, "O70–Si72–Cl97": 72, "Cl97–H98–O70": 134, "Si72–O70–H98": 96}, "imaginary_wavenumber_per_cm": 361, "stiff_vibrations_per_cm": [1862], "bonded_neighbours_Å": {"O70": "H98 1.11, Si79 1.68, Si72 1.72", "Si72": "F94 1.59, F95 1.62, O60 1.60, O70 1.72, Cl97 2.49", "Cl97": "H98 1.65, Si72 2.49", "H98": "O70 1.11, Cl97 1.65"}, "bader_charges_e": {"O70": -1.56, "Si72": 3.23, "Cl97": -0.64, "H98": 0.61, "sum over the atoms from the gas": -0.03}, "gap_eV": {"r²SCAN+rVV10": 5.72, "HSE06-D3(BJ)": 6.61}, "dipole_e_Å": -0.63}, {"state": "the path's end", "is": "a minimum", "energy_eV": 0.19, "lengths_Å": {"Si72–Cl97": 2.02, "O70–H98": 0.96, "Cl97–H98": 2.76, "Si72–O70": 2.93}, "stiff_vibrations_per_cm": [3821], "bonded_neighbours_Å": {"O70": "H98 0.96, Si79 1.63", "Si72": "F95 1.58, F94 1.58, O60 1.60, Cl97 2.02", "Cl97": "Si72 2.02", "H98": "O70 0.96"}, "bader_charges_e": {"O70": -1.45, "Si72": 3.2, "Cl97": -0.74, "H98": 0.65, "sum over the atoms from the gas": -0.08}, "gap_eV": {"r²SCAN+rVV10": 5.96, "HSE06-D3(BJ)": 7.09}, "dipole_e_Å": -0.57}]}, "structures": {"about": "Positions in Å of the reacting groups and the atoms that hold them, with the vacuum along +z. The minima and saddles are r²SCAN+rVV10's. The slab is periodic in its plane, so two bonded atoms may be printed a cell apart.", "the path's start": "O60 8.14 6.00 13.03; O70 9.83 6.87 14.98; Si72 8.69 5.82 14.52; Si79 11.44 6.55 15.01; F94 7.48 5.92 15.52; F95 9.33 4.38 14.66; Cl97 8.03 9.11 16.85; H98 8.93 8.58 16.09", "the saddle": "O60 8.13 6.04 13.10; O70 9.99 6.87 15.17; Si72 8.58 6.03 14.64; Si79 11.62 6.45 15.10; F94 7.46 5.74 15.74; F95 9.33 4.60 14.73; Cl97 7.96 8.41 15.02; H98 9.50 7.87 15.26", "the path's end": "O60 7.93 6.06 13.13; O70 9.92 7.57 14.69; Si72 7.41 6.06 14.65; Si79 11.32 6.78 14.98; F94 6.03 5.29 14.73; F95 8.44 5.25 15.52; Cl97 7.02 7.82 15.56; H98 9.71 8.33 15.24"}, "run_times": ["search for the lowest product with the learned potential PET-MAD and D3(BJ), 2 runs (96 to 98 atoms): 568 to 661 s each on 16 vCPUs (AMD EPYC).", "relaxations with the learned potential PET-MAD and D3(BJ) (96 atoms): 519 s on 8 vCPUs (AMD EPYC).", "search for the step's paths with the learned potential PET-MAD and D3(BJ) (98 atoms): 1,637 s on 16 vCPUs (Intel Xeon).", "starts for a second search with the learned potential PET-MAD and D3(BJ) (98 atoms): 597 s on 8 vCPUs (AMD EPYC).", "searches for saddles and their ends with a learned potential, and not DFT (98 atoms): 57 s on one shared H100.", "single points on a second search's paths with the learned potential PET-MAD and D3(BJ) (98 atoms): 143 s on 4 vCPUs (AMD EPYC).", "first guesses at the step's saddles with the learned potential PET-MAD and D3(BJ) (98 atoms): 692 s on 16 vCPUs (AMD EPYC).", "relaxations with a learned potential, and not DFT (98 atoms): 31 s on one shared H100.", "checks of the proposed structures with the learned potential PET-MAD and D3(BJ) (98 atoms): 49 s on 8 vCPUs (AMD EPYC).", "search for adsorbed complexes with the learned potential PET-MAD and D3(BJ), 2 runs (98 atoms): 503 to 824 s each on 16 vCPUs (AMD EPYC, Intel Xeon).", "single points of a molecule or a capped cluster in HSE06-D3(BJ), ωB97M-V, r²SCAN+rVV10, in a triple-zeta basis, in PySCF, 5 runs (2 to 12 atoms): 6 to 92 s each on 8 vCPUs (AMD EPYC).", "CCSD(T) of a molecule or a capped cluster in a triple-zeta basis, with MP2 in a quadruple-zeta one, in PySCF, 2 runs (2 to 10 atoms): 8 to 92 s each on 8 vCPUs (AMD EPYC, Intel Xeon).", "CCSD(T) of a molecule or a capped cluster in a triple-zeta basis, with MP2 in a quadruple-zeta one, in PySCF, 3 runs (12 atoms): 153 to 194 s each on 16 vCPUs (AMD EPYC, Intel Xeon)."]}